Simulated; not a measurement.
{"formula": "MnCo2Ru", "space_group": "P4/mmm", "property": "relaxed structure and formation energy", "method": {"name": "r²SCAN", "program": "dft", "known_error": "On magnetic metals in our tests, it missed measured formation enthalpies by 0.08 eV per atom and volumes by 2% on average. Its competing phases and elements may have used any of our builds. Put on one zero, their energies agreed within 0.13 meV per atom in nine of ten, but about one magnetic run in fifty ended in another state."}, "notes": ["A learned potential took the relaxation's first steps, and DFT finished it. No distortion of lower symmetry was looked for, except any that an order of spins or orbitals brings, so the crystal may be unstable against one.", "The hull is built from a list of measured and predicted phases of these elements, in the same method. Most of those were relaxed by a learned potential and then loosely by DFT, which in a few left the potential's cell as it was.", "In our tests the cohesive energies of 22 transition metals missed by 0.4 eV per atom on average, and a compound carries its elements' errors in proportion.", "The states at the Fermi level are averaged over about 0.1 eV.", "The formation energy is relative to antiferromagnetic δ-Mn (lower in r²SCAN than its usual form), ferromagnetic fcc Co (lower in r²SCAN than its usual form) and hcp Ru.", "Our list of phases has no other structure of this formula, so none was compared.", "r²SCAN puts the magnetic metals Cr, Fe and Co too low in energy beside many of their compounds, so one that has been made can seem unstable, most of all where that element is among its competing phases. In our tests, the formation energies of CoSb, Co₂P, Zr₂Co, HfCo₂, FeGe, FeSi and Cr₃Si lay about 0.1 to 0.2 eV per atom above measured ones, but those of Pt's alloys with Cr or Fe (CrPt₃, FePt, FePt₃ and Fe₃Pt) lay about as far below.", "The calculation leaves out spin–orbit coupling, which is strong on Ru, and can change or remove the moments, and with them the order and any gap.", "r²SCAN can give a metal moments that are too large, or that the real one lacks, and can choose the wrong order."], "structure": {"cell": {"a": 3.615, "c": 3.77}, "sites": [["Mn", "1a", 0, 0, 0], ["Co", "2e", 0, 0.5, 0.5], ["Ru", "1c", 0.5, 0.5, 0]], "relaxed_in": "r²SCAN", "before_relaxation": {"source": "a calculated one from the Alexandria database", "space_group": "P4/mmm", "cell": {"a": 3.611, "c": 3.642}, "sites": [["Mn", "1a", 0, 0, 0], ["Co", "2e", 0, 0.5, 0.5], ["Ru", "1c", 0.5, 0.5, 0]]}}, "values": {"formation_energy_eV_per_atom": 0.032, "energy_above_hull_meV_per_atom": 145, "cohesive_energy_eV_per_atom": 4.71, "band_gap_eV": 0.0, "states_at_fermi_level_per_eV_per_atom": 0.63, "unenhanced_sommerfeld_coefficient_mJ_per_K2_per_mol_of_atoms": 1.48, "density_g_per_cm3": 9.23, "volume_Å3_per_atom": 12.32, "magnetic_order": "ferrimagnetic", "kind_of_order_is_decided_in_this_method": true, "net_moment_μB_per_formula_unit": 0.84, "dimensions_of_bonding": 3, "is_polar": false, "nearest_neighbours_Å": {"Co–Co": 2.56, "Mn–Ru": 2.56}, "neighbours": {"Mn": "4 Ru at 2.56 Å and 8 Co at 2.61 Å [cuboctahedron]", "Co": "4 Co at 2.56 Å, 4 Mn at 2.61 Å and 4 Ru at 2.61 Å [cuboctahedron]", "Ru": "4 Mn at 2.56 Å and 8 Co at 2.61 Å [cuboctahedron]"}, "shortest_distances_of_other_pairs_Å": {"Mn–Mn": 3.62, "Ru–Ru": 3.62}, "lowest_mixture_of_other_formulas": [{"formula": "MnCo2", "space_group": "Cmmm", "share_of_atoms": 0.75, "formation_energy_eV_per_atom": -0.151, "structure_is_from": "our own calculations"}, {"formula": "Ru", "share_of_atoms": 0.25}], "energy_above_that_mixture_meV_per_atom": 145}, "run_times": {"relaxation_and_ground_state": ["The learned potential PET-OMat, first guess at the structure, which DFT may not use (4 atoms): 13 s on 4 vCPUs (AMD EPYC).", "r²SCAN single point, 10 runs (spin-polarised): from 9 s (4 atoms, 200 k-points) to 70 s (8 atoms, 432 k-points, light settings) on 4 vCPUs (Intel Xeon), summing to 4.6 min.", "r²SCAN single point (8 atoms, 432 k-points, spin-polarised, light settings): 13 s on 16 vCPUs (Intel Xeon).", "r²SCAN relaxation, 2 runs (4 atoms, spin-polarised): 12 s (686 k-points, 5 steps) and 35 s (810 k-points, 8 steps) on 4 vCPUs.", "r²SCAN relaxation, 4 runs (spin-polarised): from 15 s (8 atoms, 392 k-points, 5 steps) to 41 s (4 atoms, 4,056 k-points, 6 steps) on 16 vCPUs (Intel Xeon), summing to 98 s.", "r²SCAN single point with band energies (4 atoms, 4,056 k-points, bands at 370 k-points, spin-polarised): 12 s on 16 vCPUs (Intel Xeon).", "Together these used 55 vCPU-minutes."]}}